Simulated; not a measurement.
{"material": "amorphous Mg₁O₀.₇₃N₀.₁₈ on 4H-SiC", "family": "amorphous insulators on GaN and silicon carbide", "design": {"channel": "4H-SiC", "host": "Mg", "guest": null, "share": 0.5, "nitrogen": 0.2}, "what": "one cell of amorphous Mg₁O₀.₇₃N₀.₁₈", "formula": "Mg71N12O53", "method": "Quenched from the melt with the learned potential PET-MAD, which also gave the vibrations, and relaxed with its cell in r²SCAN (our DFT code). The gap with vibrations is from one snapshot, so its difference from the gap at rest is noisy. A gap is at Γ. It passes over one filled level for every 20 anions, and up to as many empty ones that are spread over fewer than ten atoms. The optical permittivity is from r²SCAN in VASP.", "check_against_measurements": {"summary": "Barriers for holes were compared with 18 photoemission values from three groups, mostly of simple oxides on GaN. A change of insulator within one group's values was 0.63 eV off, against 1.03 eV for predicting no change, but among the metal oxides alone it was hardly better than predicting no change. Barriers for electrons failed the same check (1.6 eV off, no better than no change), and oxynitrides, the interface's own dipole and the other properties are unchecked.", "properties": {"barrier for holes": {"bar": "missed, with an error in a change of 0.63 eV, where 0.5 was allowed and predicting no change gives 1.03", "least_change_taken_as_resolved": "0.65 eV"}}, "failed": {"barrier for electrons": "an error in a change of 1.63 eV, against a bar of 0.50 and 1.60 for predicting no change"}}, "known_limit": "Against 12 measured cases on GaN and SiC, ten of this method's conduction edges were within about 0.8 eV, as often high as low. MgO's was about 3 eV too low, and that of an oxide of Al and Ti 1.5 eV too high. So a change in the barrier for electrons between insulators was no better than predicting none.", "caveats": ["By our own rule, a cell is partly crystallised if its cations' strongest Bragg peak is over half a perfect crystal's. Glassy ones have 0.15 to 0.4 of it, and some lie between.", "The hybrid's gaps of these glasses can miss those of real films by about 2 eV either way. Silica's is 9.9 eV against a measured 8.9 (Afanas'ev and Stesmans, 2000), and MgO's barriers on GaN are 2.3 eV for holes and 0.1 for electrons, against a measured 1.2 and 2.8 (Supardan and colleagues, 2019)."], "quench_ps": 13.8, "partly_crystallised": false, "density_g_cm3": 2.822, "optical_permittivity_zz": 3.355, "gap_ev": {"r2scan": 2.254, "hse06": 2.94, "dielectric_dependent_pbe0": 4.031, "dielectric_dependent_pbe0_with_vibrations": 3.982}, "cations": {"Mg": {"anions_around": 4.296, "median_bond_angstrom": 2.038}}, "largest_force_left_ev_angstrom": 0.047, "structure_from_learned_potential": {"lattice_angstrom": [[11.736, 0.0, 0.0], [0.0, 11.736, 0.0], [0.0, 0.0, 11.736]], "sites_fractional": [["Mg", 0.9476, 0.8935, 0.9534], ["Mg", 0.2496, 0.8526, 0.9128], ["Mg", 0.7233, 0.1181, 0.3748], ["O", 0.6789, 0.1014, 0.5467], ["Mg", 0.667, 0.3529, 0.3494], ["Mg", 0.7845, 0.7494, 0.7758], ["Mg", 0.8738, 0.1828, 0.7969], ["O", 0.5566, 0.3153, 0.0314], ["N", 0.9727, 0.3866, 0.5946], ["O", 0.4022, 0.6634, 0.7592], ["Mg", 0.4631, 0.7065, 0.183], ["O", 0.1447, 0.736, 0.4167], ["O", 0.4538, 0.5133, 0.0056], ["Mg", 0.4566, 0.2157, 0.2428], ["Mg", 0.6933, 0.9406, 0.588], ["Mg", 0.6044, 0.1584, 0.7184], ["O", 0.9408, 0.296, 0.1075], ["Mg", 0.5486, 0.7879, 0.5073], ["Mg", 0.6344, 0.7676, 0.9862], ["O", 0.3377, 0.9299, 0.7818], ["Mg", 0.7169, 0.5801, 0.1962], ["Mg", 0.1132, 0.9022, 0.4731], ["N", 0.4376, 0.1992, 0.6585], ["Mg", 0.0441, 0.6915, 0.0424], ["O", 0.7451, 0.253, 0.7225], ["Mg", 0.9275, 0.5482, 0.6535], ["Mg", 0.3919, 0.0938, 0.8131], ["Mg", 0.1963, 0.2641, 0.8541], ["O", 0.0588, 0.2057, 0.3217], ["Mg", 0.7241, 0.0148, 0.9212], ["O", 0.4114, 0.0557, 0.4107], ["O", 0.713, 0.8042, 0.4815], ["O", 0.8993, 0.6324, 0.5051], ["O", 0.5321, 0.9153, 0.6121], ["Mg", 0.5752, 0.4725, 0.5739], ["O", 0.7277, 0.894, 0.0479], ["O", 0.5598, 0.5903, 0.2402], ["O", 0.9345, 0.1192, 0.6476], ["Mg", 0.9389, 0.605, 0.333], ["Mg", 0.1228, 0.6851, 0.5738], ["O", 0.9862, 0.5209, 0.99], ["Mg", 0.2739, 0.1633, 0.6124], ["O", 0.6742, 0.9723, 0.3042], ["Mg", 0.1817, 0.5942, 0.34], ["O", 0.8598, 0.1003, 0.2323], ["N", 0.0711, 0.6264, 0.2096], ["Mg", 0.4388, 0.5275, 0.3342], ["Mg", 0.9385, 0.365, 0.9549], ["O", 0.4732, 0.7682, 0.0258], ["O", 0.8103, 0.699, 0.2707], ["Mg", 0.516, 0.153, 0.5], ["Mg", 0.0774, 0.3409, 0.4292], ["O", 0.3392, 0.2088, 0.9374], ["Mg", 0.3961, 0.6518, 0.932], ["O", 0.0974, 0.9095, 0.8574], ["Mg", 0.1334, 0.9526, 0.1226], ["Mg", 0.5088, 0.891, 0.7775], ["Mg", 0.2985, 0.8054, 0.3374], ["O", 0.28, 0.9532, 0.0402], ["Mg", 0.1441, 0.497, 0.9346], ["Mg", 0.2744, 0.3657, 0.2369], ["Mg", 0.0258, 0.4648, 0.1577], ["O", 0.2817, 0.1957, 0.2197], ["Mg", 0.9422, 0.9674, 0.7146], ["O", 0.4801, 0.0766, 0.1379], ["N", 0.5637, 0.0503, 0.8548], ["O", 0.7382, 0.6476, 0.0434], ["Mg", 0.1124, 0.2369, 0.1556], ["N", 0.2123, 0.6688, 0.9494], ["O", 0.434, 0.8548, 0.246], ["Mg", 0.5671, 0.6281, 0.7453], ["Mg", 0.2528, 0.5944, 0.7671], ["O", 0.7725, 0.4075, 0.9294], ["Mg", 0.9031, 0.8056, 0.5416], ["Mg", 0.1856, 0.9542, 0.7043], ["O", 0.4355, 0.3818, 0.2521], ["Mg", 0.3933, 0.6367, 0.5793], ["Mg", 0.2319, 0.5935, 0.1216], ["O", 0.3248, 0.6363, 0.2575], ["N", 0.254, 0.4208, 0.8129], ["O", 0.9388, 0.8951, 0.3978], ["Mg", 0.8314, 0.7738, 0.1146], ["O", 0.7264, 0.1439, 0.0419], ["N", 0.0587, 0.8403, 0.6328], ["O", 0.9509, 0.4341, 0.3232], ["O", 0.0732, 0.5993, 0.7255], ["Mg", 0.9963, 0.038, 0.3122], ["Mg", 0.2521, 0.0787, 0.3488], ["Mg", 0.0514, 0.8003, 0.2708], ["O", 0.178, 0.1277, 0.755], ["O", 0.7044, 0.4103, 0.1976], ["O", 0.206, 0.4335, 0.3693], ["Mg", 0.7826, 0.8506, 0.3431], ["Mg", 0.7263, 0.6364, 0.4908], ["Mg", 0.3022, 0.1149, 0.0711], ["O", 0.1872, 0.2986, 0.5685], ["N", 0.1936, 0.409, 0.0893], ["Mg", 0.7384, 0.4135, 0.7605], ["Mg", 0.8611, 0.417, 0.4664], ["Mg", 0.5377, 0.4461, 0.1425], ["Mg", 0.9038, 0.2678, 0.2742], ["O", 0.2277, 0.014, 0.5457], ["O", 0.0187, 0.2675, 0.8446], ["Mg", 0.4304, 0.9165, 0.0897], ["Mg", 0.5531, 0.1526, 0.9998], ["Mg", 0.7276, 0.3109, 0.0664], ["Mg", 0.0502, 0.2335, 0.6598], ["O", 0.0975, 0.1085, 0.0531], ["O", 0.8162, 0.8727, 0.6737], ["Mg", 0.2901, 0.4186, 0.508], ["O", 0.6254, 0.7661, 0.8217], ["Mg", 0.5797, 0.4351, 0.9185], ["O", 0.5762, 0.6425, 0.5794], ["Mg", 0.4149, 0.3577, 0.7381], ["Mg", 0.0723, 0.0782, 0.8884], ["O", 0.7023, 0.4702, 0.4662], ["Mg", 0.0498, 0.7531, 0.7903], ["Mg", 0.7265, 0.022, 0.1567], ["Mg", 0.345, 0.3788, 0.9881], ["N", 0.9902, 0.8486, 0.1105], ["O", 0.797, 0.5784, 0.753], ["Mg", 0.8121, 0.2059, 0.5754], ["O", 0.3833, 0.7804, 0.4847], ["N", 0.5659, 0.4487, 0.7493], ["Mg", 0.3812, 0.9419, 0.5433], ["O", 0.2399, 0.5614, 0.5905], ["Mg", 0.8387, 0.5786, 0.9267], ["N", 0.1574, 0.9454, 0.299], ["Mg", 0.1309, 0.4427, 0.6686], ["O", 0.8068, 0.2618, 0.4139], ["O", 0.4352, 0.4845, 0.4919], ["N", 0.896, 0.0432, 0.8901], ["Mg", 0.9105, 0.1265, 0.062], ["O", 0.5817, 0.2096, 0.3519], ["O", 0.9131, 0.7409, 0.8904], ["Mg", 0.5101, 0.9898, 0.2945]]}, "structure_after_r2scan": {"lattice_angstrom": [[11.792, 0.069, -0.054], [0.069, 11.654, 0.038], [-0.054, 0.038, 11.739]], "sites_fractional": [["Mg", 0.95, 0.8945, 0.9521], ["Mg", 0.2492, 0.8547, 0.9138], ["Mg", 0.7226, 0.1175, 0.3761], ["O", 0.6791, 0.1003, 0.5471], ["Mg", 0.6694, 0.3533, 0.351], ["Mg", 0.7844, 0.7496, 0.7762], ["Mg", 0.8751, 0.1847, 0.7961], ["O", 0.5577, 0.317, 0.03], ["N", 0.9776, 0.3861, 0.5936], ["O", 0.4001, 0.6638, 0.7573], ["Mg", 0.4606, 0.7059, 0.18], ["O", 0.1437, 0.734, 0.4166], ["O", 0.4524, 0.515, 0.0041], ["Mg", 0.4547, 0.2142, 0.2475], ["Mg", 0.692, 0.9389, 0.5894], ["Mg", 0.604, 0.161, 0.7205], ["O", 0.9422, 0.2953, 0.1088], ["Mg", 0.5486, 0.7872, 0.5048], ["Mg", 0.6334, 0.7675, 0.9861], ["O", 0.3382, 0.9308, 0.7847], ["Mg", 0.7168, 0.5805, 0.197], ["Mg", 0.1148, 0.9, 0.474], ["N", 0.4383, 0.1993, 0.658], ["Mg", 0.0418, 0.6923, 0.0418], ["O", 0.7452, 0.2533, 0.7208], ["Mg", 0.9298, 0.5447, 0.6557], ["Mg", 0.3935, 0.0944, 0.8143], ["Mg", 0.1973, 0.2637, 0.8559], ["O", 0.06, 0.2029, 0.3223], ["Mg", 0.7244, 0.0171, 0.9233], ["O", 0.4107, 0.0594, 0.4085], ["O", 0.7135, 0.8026, 0.4831], ["O", 0.9024, 0.6328, 0.5072], ["O", 0.5312, 0.9148, 0.6106], ["Mg", 0.5741, 0.4717, 0.5735], ["O", 0.7238, 0.8944, 0.0502], ["O", 0.5596, 0.5903, 0.2393], ["O", 0.9362, 0.1188, 0.649], ["Mg", 0.9396, 0.6048, 0.3337], ["Mg", 0.1188, 0.6824, 0.5728], ["O", 0.9856, 0.5205, 0.9886], ["Mg", 0.2755, 0.1631, 0.6132], ["O", 0.6724, 0.9726, 0.3056], ["Mg", 0.1817, 0.5942, 0.3383], ["O", 0.8591, 0.0996, 0.2329], ["N", 0.0697, 0.6261, 0.2085], ["Mg", 0.4391, 0.5281, 0.3322], ["Mg", 0.9389, 0.3638, 0.9561], ["O", 0.4725, 0.7692, 0.0229], ["O", 0.8118, 0.6994, 0.2696], ["Mg", 0.5169, 0.1527, 0.5013], ["Mg", 0.079, 0.3396, 0.4289], ["O", 0.34, 0.2081, 0.9391], ["Mg", 0.3934, 0.6542, 0.9304], ["O", 0.0974, 0.9114, 0.8567], ["Mg", 0.1343, 0.9523, 0.1233], ["Mg", 0.5092, 0.893, 0.777], ["Mg", 0.2973, 0.8071, 0.3341], ["O", 0.2802, 0.9526, 0.0422], ["Mg", 0.1419, 0.4988, 0.9308], ["Mg", 0.2746, 0.3661, 0.2346], ["Mg", 0.0253, 0.4649, 0.1567], ["O", 0.2807, 0.1956, 0.2212], ["Mg", 0.9443, 0.9659, 0.7158], ["O", 0.4796, 0.0777, 0.139], ["N", 0.5642, 0.0512, 0.8562], ["O", 0.7391, 0.647, 0.0433], ["Mg", 0.1117, 0.2367, 0.1563], ["N", 0.21, 0.6707, 0.9476], ["O", 0.4339, 0.8542, 0.2443], ["Mg", 0.5639, 0.6294, 0.7447], ["Mg", 0.2533, 0.5932, 0.7648], ["O", 0.7733, 0.4066, 0.9288], ["Mg", 0.9047, 0.8068, 0.5429], ["Mg", 0.1863, 0.955, 0.7045], ["O", 0.4344, 0.382, 0.2501], ["Mg", 0.3915, 0.638, 0.5771], ["Mg", 0.2292, 0.5927, 0.1193], ["O", 0.3233, 0.6363, 0.2547], ["N", 0.2547, 0.4198, 0.8125], ["O", 0.9377, 0.8951, 0.3982], ["Mg", 0.8314, 0.7753, 0.1146], ["O", 0.7257, 0.1442, 0.0437], ["N", 0.0604, 0.8395, 0.6338], ["O", 0.9508, 0.433, 0.3236], ["O", 0.0745, 0.5965, 0.7267], ["Mg", 0.9961, 0.0362, 0.3117], ["Mg", 0.247, 0.0812, 0.3502], ["Mg", 0.0503, 0.8002, 0.2708], ["O", 0.1788, 0.1291, 0.7541], ["O", 0.7046, 0.4095, 0.1982], ["O", 0.2057, 0.4321, 0.3669], ["Mg", 0.7817, 0.8493, 0.3445], ["Mg", 0.7293, 0.6348, 0.5012], ["Mg", 0.3011, 0.1153, 0.0728], ["O", 0.1907, 0.2985, 0.5664], ["N", 0.1931, 0.4095, 0.0871], ["Mg", 0.7357, 0.414, 0.7606], ["Mg", 0.8636, 0.4147, 0.4676], ["Mg", 0.5374, 0.4453, 0.1421], ["Mg", 0.9043, 0.2668, 0.2751], ["O", 0.2285, 0.0142, 0.5452], ["O", 0.0203, 0.2662, 0.8471], ["Mg", 0.432, 0.9179, 0.0885], ["Mg", 0.5517, 0.1538, 0.0009], ["Mg", 0.7272, 0.3114, 0.066], ["Mg", 0.0517, 0.2324, 0.659], ["O", 0.0997, 0.1089, 0.0535], ["O", 0.8175, 0.8732, 0.6743], ["Mg", 0.2913, 0.4185, 0.5051], ["O", 0.6259, 0.7657, 0.8213], ["Mg", 0.5785, 0.4369, 0.9181], ["O", 0.5755, 0.6422, 0.5795], ["Mg", 0.4139, 0.3585, 0.7373], ["Mg", 0.0709, 0.0816, 0.8888], ["O", 0.7047, 0.4691, 0.4706], ["Mg", 0.0529, 0.7511, 0.7925], ["Mg", 0.725, 0.0227, 0.1586], ["Mg", 0.3441, 0.3808, 0.9867], ["N", 0.9895, 0.8513, 0.1108], ["O", 0.7977, 0.5775, 0.751], ["Mg", 0.8112, 0.2027, 0.5757], ["O", 0.3835, 0.7815, 0.481], ["N", 0.564, 0.4485, 0.7491], ["Mg", 0.3813, 0.9429, 0.5399], ["O", 0.24, 0.5602, 0.5895], ["Mg", 0.8377, 0.5778, 0.9266], ["N", 0.1577, 0.944, 0.2994], ["Mg", 0.1347, 0.4407, 0.6668], ["O", 0.8081, 0.2599, 0.4145], ["O", 0.4349, 0.4853, 0.4898], ["N", 0.8953, 0.0453, 0.8921], ["Mg", 0.9093, 0.125, 0.0634], ["O", 0.5821, 0.2121, 0.3542], ["O", 0.9141, 0.7411, 0.8899], ["Mg", 0.5089, 0.9885, 0.2942]]}, "run_times": ["r²SCAN and HSE06 on the channel's crystal in our DFT code (8 atoms): 8 s on 16 vCPUs (Intel Xeon).", "melt, quench and vibrations of the glass with PET-MAD, 6 runs (136 atoms): 2,658 to 3,147 s each on 4 vCPUs (AMD EPYC).", "r²SCAN relaxation of the glass in our DFT code, 6 runs (136 atoms): 67 to 724 s each on 16 vCPUs (AMD EPYC, Intel Xeon).", "levels of the glass in our DFT code, once with HSE06 and twice with dielectric-dependent PBE0, 6 runs (136 atoms): 313 to 885 s each on 16 vCPUs (AMD EPYC, Intel Xeon).", "melt and quench of the insulator on the channel with PET-MAD, 10 runs (307 atoms): 848 to 2,394 s each on 16 vCPUs (AMD EPYC, Intel Xeon).", "r²SCAN relaxation of the stack in our DFT code, 10 runs (403 atoms): 237 to 652 s each on 16 vCPUs (AMD EPYC, Intel Xeon)."]}